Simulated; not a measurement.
{"formula": "Mg3VO4", "space_group": "P2/c", "property": "surface energy and band edges", "of": {"face": "(1 0 -1)", "termination": "Mg3VO4, with Mg3VO4 at 2.11 Å beneath it as cut"}, "method": {"name": "r²SCAN+U (U = 1 eV on V) on a slab, with HSE06 for the band edges that are marked so", "program": "dft", "known_error": "Magnets with a gap are untested, and on ten faces of other crystals ionisation energies were on average 0.8 eV too low in r²SCAN and 0.4 eV off in HSE06, and up to 1.7 and 1.1 too low. No slab in those tests had a U."}, "notes": ["The slab was started in the crystal's magnetic order, and no other was tried at the face.", "The band edges are the crystal's own, and leave out the face's states in the gap.", "The moments are sizes, for each element's outermost atoms, however deep those lie. Each is within a sphere whose radius is about 0.4 of its atom's shortest bond, so a change in that bond at the face changes the value by that alone.", "The cut breaks 16.7 Mg–O (2.07 to 2.12 Å) and 5.6 V–O (2.16 Å) bonds per nm², for the two new faces together.", "With a U, the d or f electrons at a face may have several states, and no other was sought.", "The slab is bare and stoichiometric. A learned potential (PET-OMat) chose its cut and starting positions, from which r²SCAN+U relaxed it, with its middle held. A reconstruction may have been missed.", "The remaining notes are on the crystal's structure and ground state.", "In our tests on oxides, the gap in r²SCAN with a U missed measured ones by 0.5 eV on average, and was about as often too wide as too narrow.", "r²SCAN+U can choose the wrong magnetic order, or give one to a crystal that really has none."], "caution": "Some of these results are doubtful; see the notes after them.", "values": {"surface_energy_J_per_m2": 1.19, "ionisation_energy_eV": 2.5, "electron_affinity_eV": -0.18, "ionisation_energy_hse06_eV": 2.96, "electron_affinity_hse06_eV": -0.42, "gap_at_face_eV": 1.33, "empty_surface_states_below_conduction_bottom_eV": 1.35, "tensile_surface_stress_averaged_over_directions_N_per_m": 3.1, "outer_atoms_move_out_from_slab_middle_A": {"O": 0.01, "Mg": -0.04, "V": -0.02}, "moment_within_spheres_of_topmost_atoms_μB": {"V": 2.22}, "their_moment_within_spheres_in_the_crystal_μB": {"V": 2.2}}, "structure": {"cell": {"a": 5.203, "b": 5.996, "c": 5.162, "beta": 109.34}, "sites": [["Mg", "2e", 0, 0.1236, 0.25], ["Mg", "2e", 0, 0.626, 0.25], ["Mg", "2f", 0.5, 0.8769, 0.25], ["V", "2f", 0.5, 0.3792, 0.25], ["O", "4g", 0.2398, 0.3691, 0.5001], ["O", "4g", 0.2485, 0.1219, 0.9962]], "relaxed_in": "r²SCAN+U (U = 1 eV on V)", "starting_structure": "a calculated one from the Open Quantum Materials Database", "slab": {"atoms": 160, "thickness_A": 21.1, "surface_cell": {"a": 8.48, "b": 8.48, "gamma": 90.0}}}, "ground_state": {"method": "r²SCAN+U", "program": "dft", "energy_above_hull_meV_per_atom": 4, "magnetic_order": "antiferromagnetic"}, "notes_on_the_results": {"notes": ["The lowest of the face's empty states lies only 1.17 eV under the vacuum level, and so may reach well outside the face.", "The remaining notes are on the crystal's structure and ground state.", "The lowest calculated mixture of competing phases rests on the fitted energy of V, with which that metal's compounds are usually off by 0.1 eV for each of its atoms, and seldom by over 0.3. Alloys and other metal-rich compounds of V are left out in r²SCAN+U, and one of them might lower the mixture."]}, "run_times": {"this_property": ["The learned potential PET-OMat, first guess at the structure, which DFT may not use (32 atoms): 13 s on 4 vCPUs (AMD EPYC).", "The learned potential PET-OMat, screening and relaxations of candidate slabs, 5 runs: from 10 s (at most 96 atoms) to 4.7 min (at most 200 atoms, 7 faces) on 16 vCPUs (AMD EPYC), summing to 9.8 min.", "r²SCAN+U relaxation in a fixed cell, 6 runs (spin-polarised, cell with vacuum): from 74 s (96 atoms, 4 k-points, 5 steps) to 3.2 min (256 atoms, 2 k-points, 4 steps) on 16 vCPUs (AMD EPYC), summing to 11 min.", "r²SCAN+U single point, 12 runs (spin-polarised): from 10 s (32 atoms, 108 k-points) to 8.6 min (256 atoms, 6 k-points, cell with vacuum) on 16 vCPUs (AMD EPYC), summing to 18 min.", "r²SCAN+U single point with band energies, 4 runs (spin-polarised): from 9 s (32 atoms, 36 k-points, bands at 1 k-point) to 19 min (256 atoms, 6 k-points, bands at 17 k-points, cell with vacuum) on 16 vCPUs (AMD EPYC), summing to 29 min.", "HSE06 single point (32 atoms, 36 k-points, spin-polarised): 44 s on 16 vCPUs (Intel Xeon).", "HSE06 single point, 3 runs (spin-polarised, cell with vacuum): from 5.6 min (64 atoms, 8 k-points) to 9.5 min (160 atoms, 2 k-points) on 16 vCPUs, summing to 23 min.", "Together these used 24 vCPU-hours.", "These runs were for 3 cuts of its faces together."]}}